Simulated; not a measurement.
{"formula": "UMnB4", "space_group": "Pbam", "property": "altermagnetism and spin splitting", "method": {"name": "r²SCAN", "program": "dft", "known_error": "Its classing of a given order agreed with a second analysis for all 137 antiferromagnets in our tests, so it is as sure as the calculated order and structure."}, "notes": ["The values leave out spin–orbit coupling.", "The remaining notes are on the crystal's structure and ground state.", "A partly filled 5f shell has several states in r²SCAN, and a calculation can end in one that is up to 0.1 eV per atom above the lowest, with another gap and another ranking of the magnetic orders. In our tests, r²SCAN's volumes for metals with moments on uranium ran from 4% too small to 7% too large.", "The moments on uranium are the spins alone, without the orbital moment, which opposes the spin and is usually as large or larger. The real moments on uranium, and their order, may be quite different, and in many such metals they vanish.", "DFT can miss strong correlation in the 5f bands of uranium, so the real states at the Fermi level may be quite different.", "r²SCAN can give a metal moments that are too large, or that the real one lacks, and can choose the wrong order."], "structure": {"cell": {"a": 5.869, "b": 11.371, "c": 3.482}, "sites": [["U", "4g", 0.1274, 0.1504, 0], ["Mn", "4g", 0.1348, 0.4101, 0], ["B", "4h", 0.0257, 0.6911, 0.5], ["B", "4h", 0.113, 0.5457, 0.5], ["B", "4h", 0.1359, 0.9664, 0.5], ["B", "4h", 0.2161, 0.8129, 0.5]], "relaxed_in": "r²SCAN", "starting_structure": "a calculated one from the Materials Project"}, "values": {"is_altermagnet": false, "largest_spin_moment_within_a_sphere_μB": 1.66, "best_other_order_less_best_altermagnet_meV_per_magnetic_atom": -4.7}, "ground_state": {"method": "r²SCAN", "program": "dft", "energy_above_hull_meV_per_atom": 11, "magnetic_order": "antiferromagnetic"}, "notes_on_the_results": {"notes": ["In the calculated order, spins are parallel out to 2.58 Å, and opposed in all of the Mn–U pairs at 2.95 Å and in all at 2.97 Å. The real crystal's pattern can be another.", "It isn't an altermagnet, since a translation takes one spin's atoms to the other's, which makes the two spins' bands the same at every k-point. Of the orders that were searched, the best altermagnet lies 4.7 meV per U or Mn atom higher.", "The remaining notes are on the crystal's structure and ground state.", "Spin–orbit coupling takes the ground state's density of states at the Fermi level from 0.32 to 0.48 per eV per atom."]}}